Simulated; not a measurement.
{"formula": "MgAu2Sn", "space_group": "Cmcm", "property": "plasma frequency and Fermi velocity", "method": {"name": "r²SCAN", "program": "The DFT code and BoltzTraP2 26.3.1", "known_error": "In our tests on 28 metals, its plasma frequencies missed the measured ones by 13% in the median and were mostly too high, most of all in the magnets Fe and FeSn, at 1.7 and 2.6 times the measured."}, "notes": ["BoltzTraP2 interpolated the bands from 238 irreducible k-points. The sums over the Fermi surface are at 300 K, without spin–orbit coupling. The plasma frequency is Drude's, unscreened. All electrons are taken to have one mean free path λ, which isn't calculated. Correlations that make electrons heavier are left out."], "caution": "The crystal's structure or ground state is in some doubt; see the notes after the results.", "structure": {"cell": {"a": 3.749, "b": 19.104, "c": 4.411}, "sites": [["Mg", "4c", 0, 0.0574, 0.25], ["Au", "4c", 0, 0.4462, 0.25], ["Au", "4c", 0, 0.6672, 0.25], ["Sn", "4c", 0, 0.8165, 0.25]], "relaxed_in": "r²SCAN", "starting_structure": "a calculated one from the Alexandria database"}, "values": {"plasma_frequency_eV": 6.46, "rms_fermi_velocity_1e5_m_per_s": 9.79, "resistivity_times_mean_free_path_1e-16_ohm_m2": 12.4, "lowest_plasma_frequency_eV": 5.78, "highest_plasma_frequency_eV": 6.94, "resistivity_times_mean_free_path_along_best_axis_1e-16_ohm_m2": 10.8, "resistivity_times_mean_free_path_along_worst_axis_1e-16_ohm_m2": 15.7}, "ground_state": {"method": "r²SCAN", "program": "dft", "energy_above_hull_meV_per_atom": 66, "magnetic_order": "none"}, "notes_on_the_results": {"notes": ["The plasma frequency is 6.94 eV along c, 6.62 along a and 5.78 along b, with a root mean square of 6.46. On their own k-mesh, these sums have 0.33 states per eV and atom at the Fermi level.", "The resistivity times λ is 10.8 × 10⁻¹⁶ Ω m² along c, 11.6 along a and 15.7 along b, with a harmonic mean of 12.4.", "The remaining notes are on the crystal's structure and ground state.", "Learned potentials relaxed some other structures of this formula and put them higher, and DFT didn't calculate them, so one may still be lower."]}, "run_times": {"this_property": ["r²SCAN single point with band energies (8 atoms, 336 k-points, bands at 98 k-points): 20 s on 4 vCPUs (AMD EPYC).", "r²SCAN single point with band energies, 2 runs (8 atoms, 336 k-points): 8 s (bands at 238 k-points) and 12 s (bands at 320 k-points) on 16 vCPUs (AMD EPYC).", "BoltzTraP2, band interpolation and Boltzmann transport, 2 runs (8 atoms): 16 s (7 bands, 238 irreducible k-points) and 18 s (6 bands, 98 irreducible k-points) on 4 vCPUs (AMD EPYC).", "Together these used 8.9 vCPU-minutes."]}}